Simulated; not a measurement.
{"formula": "Y3C2Bi", "space_group": "P6_3/mmc", "property": "electric field gradients and quadrupole couplings", "method": {"name": "r²SCAN", "program": "dft", "known_error": "In our tests on 74 crystals, 83 quadrupole couplings of various elements lay typically 10% from the measured ones, and within 25% four times in five, though small ones can be far off."}, "notes": ["The gradients are for atoms at rest. Vzz is the tensor's principal value of largest size. A coupling is the size of eQVzz/h, for the isotope's tabulated quadrupole moment Q (Stone, IAEA, INDC(NDS)-0833, 2021, and for Bi arXiv:2503.19488). A site's number counts its element's sites in the structure's order. The gradients are calculated with harder PAW data than usual, which can change the gradients at elements other than Bi by about a tenth.", "Spin–orbit coupling is left out, which can move the gradients at and beside Bi. In our tests it moved some heavy elements' by next to nothing, and Bi's in Bi₂Se₃ by over half."], "caution": "Some of these results are doubtful; see the notes after them.", "structure": {"cell": {"a": 3.632, "c": 22.126}, "sites": [["Y", "2a", 0, 0, 0], ["Y", "4f", "1/3", "2/3", 0.1245], ["C", "4f", "1/3", "2/3", 0.5715], ["Bi", "2b", 0, 0, 0.25]], "relaxed_in": "r²SCAN", "starting_structure": "a calculated one from the Open Quantum Materials Database"}, "values": {"sites": {"Y1": {"Vzz_1e21_V_per_m2": -3.35, "asymmetry": 0.0}, "Y2": {"Vzz_1e21_V_per_m2": 5.76, "asymmetry": 0.0}, "C": {"Vzz_1e21_V_per_m2": 0.3, "asymmetry": 0.0}, "Bi": {"Vzz_1e21_V_per_m2": -110, "asymmetry": 0.0, "Vzz_axis": "along c", "isotope": "209Bi", "quadrupole_coupling_size_MHz": 1125, "highest_NQR_line_MHz": 188}}}, "ground_state": {"method": "r²SCAN", "program": "dft", "energy_above_hull_meV_per_atom": 100, "magnetic_order": "none"}, "notes_on_the_results": {"notes": ["By Löwdin's projections, Bi's p orbital along the axis of Vzz holds 1.46 electrons, and the two across it 1.01 each on average. These counts move charge from anions to cations, so they compare only between sites with like neighbours, and to about 0.03 electron. In our tests such counts followed large changes of a gradient, but not always those of about 10%.", "At Y1, Y2 and C, a coarser mesh of k-points may change the gradient by up to a quarter, or by 0.04 × 10²¹ V/m² where it is small."]}, "run_times": {"this_property": ["r²SCAN single point with electric field gradients (12 atoms, 900 k-points, 800 eV cutoff): 15 s on 16 vCPUs (AMD EPYC).", "r²SCAN single point with electric field gradients (12 atoms, 588 k-points, 800 eV cutoff): 64 s on 4 vCPUs (Intel Xeon).", "r²SCAN single point (12 atoms, 588 k-points): 36 s on 4 vCPUs (Intel Xeon).", "Together these used 11 vCPU-minutes."]}}